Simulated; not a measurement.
{"series": "The step along [1-210] (that of faces tilted towards (10-10)) between (10-11) terraces, on the (30-32) faces of hcp crystals", "what_changes": "the crystal", "about": "These values are gathered from the members' own records, and the series may have further members that aren't given here. A pair of members is compared in the methods that have both. The methods disagree on it if two put it in opposite orders, each by more than any stated margin, and it's otherwise too close to tell if one is within that margin. Signs are counted likewise. A percentage is null where the mean size is within the margin. Agreement between methods doesn't show that they're right.", "quantities": [{"quantity": "the step's energy, in meV/Å, with its lowest ending", "methods_and_checks": [{"for": ["Co"], "about": "Single points in VASP on PBEsol's structures, each stretched to the method's own bulk lattice, at 0 K and with no reconstruction. The slabs are about 18 Å thick, with 0.3 eV of smearing. The method missed our check against 13 measured step energies: r²SCAN+rVV10 was within 20% on Cu, Ag, Pt and Pb, but far off on TiN(111) and Nb(110). Its dipoles were 28% and 76% under two measured ones. For cobalt, r²SCAN+rVV10 may be unreliable. Unlike PBEsol, RPBE and the LDA, it puts the fcc crystal below the hcp one in our runs, and its energies of steps on fcc Co(100) are 53 to 71% above PBEsol's."}, {"for": ["Ru"], "about": "Single points in VASP on PBEsol's structures, each stretched to the method's own bulk lattice, at 0 K and with no reconstruction. The slabs are about 18 Å thick, with 0.3 eV of smearing. The method missed our check against 13 measured step energies: r²SCAN+rVV10 was within 20% on Cu, Ag, Pt and Pb, but far off on TiN(111) and Nb(110). Its dipoles were 28% and 76% under two measured ones."}], "members": [{"member": "Co", "note": "Of the first ending: The single points leave forces of up to 0.45 eV/Å in r²SCAN+rVV10, so relaxing further in that method would change the energy more than usual.", "r²SCAN+rVV10": 45.4, "PBEsol": 42.6, "RPBE": 26.6, "LDA": 49.5}, {"member": "Ru", "r²SCAN+rVV10": 114.2, "PBEsol": 111.8, "RPBE": 90.9, "LDA": 116.4}], "agreement": {"margin": 3.0, "all methods": {"on_each_member's_sign": {"agree": 2, "disagree": 0}, "on_each_pair's_order": {"agree": 1, "disagree": 0}}, "PBEsol against r²SCAN+rVV10": {"on_each_member's_sign": {"agree": 2, "disagree": 0}, "on_each_pair's_order": {"agree": 1, "disagree": 0}, "mean_difference": -2.6, "mean_absolute_difference_as_percent_of_the_mean_size": 3.3, "mean_absolute_difference_in_changes_between_members_as_percent_of_their_mean_size": 0.6}, "RPBE against r²SCAN+rVV10": {"on_each_member's_sign": {"agree": 2, "disagree": 0}, "on_each_pair's_order": {"agree": 1, "disagree": 0}, "mean_difference": -21.0, "mean_absolute_difference_as_percent_of_the_mean_size": 26.4, "mean_absolute_difference_in_changes_between_members_as_percent_of_their_mean_size": 6.5}, "LDA against r²SCAN+rVV10": {"on_each_member's_sign": {"agree": 2, "disagree": 0}, "on_each_pair's_order": {"agree": 1, "disagree": 0}, "mean_difference": 3.15, "mean_absolute_difference_as_percent_of_the_mean_size": 3.9, "mean_absolute_difference_in_changes_between_members_as_percent_of_their_mean_size": 2.8}}}, {"quantity": "the step's dipole, in debye for each period, with its lowest ending", "methods_and_checks": [{"for": ["Co"], "about": "Single points in VASP on PBEsol's structures, each stretched to the method's own bulk lattice, at 0 K and with no reconstruction. The slabs are about 18 Å thick, with 0.3 eV of smearing. The method missed our check against 13 measured step energies: r²SCAN+rVV10 was within 20% on Cu, Ag, Pt and Pb, but far off on TiN(111) and Nb(110). Its dipoles were 28% and 76% under two measured ones. For cobalt, r²SCAN+rVV10 may be unreliable. Unlike PBEsol, RPBE and the LDA, it puts the fcc crystal below the hcp one in our runs, and its energies of steps on fcc Co(100) are 53 to 71% above PBEsol's."}, {"for": ["Ru"], "about": "Single points in VASP on PBEsol's structures, each stretched to the method's own bulk lattice, at 0 K and with no reconstruction. The slabs are about 18 Å thick, with 0.3 eV of smearing. The method missed our check against 13 measured step energies: r²SCAN+rVV10 was within 20% on Cu, Ag, Pt and Pb, but far off on TiN(111) and Nb(110). Its dipoles were 28% and 76% under two measured ones."}], "members": [{"member": "Co", "note": "Of the first ending: The single points leave forces of up to 0.45 eV/Å in r²SCAN+rVV10, so relaxing further in that method would change the energy more than usual.", "r²SCAN+rVV10": -0.004, "PBEsol": 0.036, "RPBE": 0.024, "LDA": 0.042}, {"member": "Ru", "r²SCAN+rVV10": 0.06, "PBEsol": 0.054, "RPBE": 0.048, "LDA": 0.052}], "agreement": {"margin": 0.02, "all methods": {"on_each_member's_sign": {"agree": 1, "disagree": 0, "too_close_to_tell": 1}, "on_each_pair's_order": {"agree": 0, "disagree": 0, "too_close_to_tell": 1}}, "PBEsol against r²SCAN+rVV10": {"on_each_member's_sign": {"agree": 1, "disagree": 0, "too_close_to_tell": 1}, "on_each_pair's_order": {"agree": 0, "disagree": 0, "too_close_to_tell": 1}, "mean_difference": 0.017, "mean_absolute_difference_as_percent_of_the_mean_size": 71.9, "mean_absolute_difference_in_changes_between_members_as_percent_of_their_mean_size": 71.9}, "RPBE against r²SCAN+rVV10": {"on_each_member's_sign": {"agree": 1, "disagree": 0, "too_close_to_tell": 1}, "on_each_pair's_order": {"agree": 1, "disagree": 0}, "mean_difference": 0.008, "mean_absolute_difference_as_percent_of_the_mean_size": 62.5, "mean_absolute_difference_in_changes_between_members_as_percent_of_their_mean_size": 62.5}, "LDA against r²SCAN+rVV10": {"on_each_member's_sign": {"agree": 1, "disagree": 0, "too_close_to_tell": 1}, "on_each_pair's_order": {"agree": 0, "disagree": 0, "too_close_to_tell": 1}, "mean_difference": 0.019, "mean_absolute_difference_as_percent_of_the_mean_size": 84.4, "mean_absolute_difference_in_changes_between_members_as_percent_of_their_mean_size": 84.4}}}]}